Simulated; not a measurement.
{"formula": "Pd9InGa2", "space_group": "P4/mmm", "property": "optical response and colour of a metal", "method": {"name": "r²SCAN", "program": "dft", "known_error": "In our tests on 21 metals, its reflectance near 633 nm missed the measured one by 4 percentage points in the median, but by 19 to 28 in copper, TiN and AuAl₂, and in an earlier test by 38 in VN."}, "notes": ["The spectrum is that of independent particles, without local fields or spin–orbit coupling. The free electrons' damping isn't calculated, but taken as 0.1 eV. The transitions between bands are smeared by 0.1 eV, and their lifetimes, which would smooth peaks and dips, are left out.", "A reflectance is a flat surface's at normal incidence, and the colour is that of its mirror reflection in daylight. They and ε are means over polarisations. The film is free-standing and has that mean ε, and the sunlight is AM1.5G. The sphere is far smaller than the wavelength, and a value for a range is a mean over photon energy.", "The lowest plasmon is taken as the first energy at which ε₁ rises through zero with an ε₂ under 2, or under 5 if that zero is sharp."], "values": {"unscreened_plasma_energy_of_free_electrons_eV": 4.68, "least_unscreened_plasma_energy_over_polarisations_eV": 4.39, "polarisation_of_plasmon_and_onset": "none, as they are those of the mean ε", "lowest_plasmon_eV": null, "interband_onset_eV": null, "reflectance_percent": {"450 nm": 60, "550 nm": 67, "633 nm": 66, "650 nm": 65}, "permittivity_at_633_nm": {"ε1": -6.4, "ε2": 36}, "interband_ε2": {"0.5 eV": 41, "0.75 eV": 27, "1 eV": 24, "1.25 eV": 25, "1.5 eV": 27, "2 eV": 34, "3 eV": 12, "5 eV": 5.5}, "plasmonic_quality_−ε1/ε2_at_633_nm": 0.18, "colour_CIELAB": {"L*": 85, "a*": -2, "b*": 5, "C*": 6}, "sunlight_absorbed_by_an_opaque_piece_percent": 37, "daylight_through_a_10_nm_film_percent": 16, "width_of_hyperbolic_range_eV": 0.0, "absorption_of_a_small_sphere_in_water_um2_per_um3": {"400 to 700 nm": 14, "700 to 1350 nm": 4.6}, "mean_interband_ε2_from_800_to_2500_nm": 27}, "structure": {"cell": {"a": 3.935, "c": 11.708}, "sites": [["Pd", "1a", 0, 0, 0], ["Pd", "2e", 0, 0.5, 0.5], ["Pd", "2g", 0, 0, 0.338], ["Pd", "4i", 0, 0.5, 0.1759], ["In", "1c", 0.5, 0.5, 0], ["Ga", "2h", 0.5, 0.5, 0.3373]], "relaxed_in": "r²SCAN", "starting_structure": "a calculated one from the Alexandria database"}, "ground_state": {"method": "r²SCAN", "program": "dft", "energy_above_hull_meV_per_atom": 54, "magnetic_order": "none"}, "notes_on_the_results": {"notes": ["The free electrons' plasma energy is 4.68 eV (4.8 across c and 4.4 along c). The mean ε₁ first rises through zero at 1.11 eV, but with an ε₂ of 28 that is too damped to count as a plasmon. The mean ε has no plasmon up to 24 eV.", "Up to 8 eV, the mean ε₂ of the transitions between bands has a local peak of 37 at 1.8 eV. It is already over 1 at 0.3 eV, the lowest energy that is looked at, so no onset is given.", "Between 0.5 and 5 eV, a small sphere of it in water absorbs with its most prominent peak at 4.20 eV, where its cross-section for each volume is 67 μm² per μm³ and ε is −2.1 + 6.3i. By 5 eV that cross-section has risen further, to 94. The sphere's plasmon needs ε₁ near −3.5 and a small ε₂.", "From 1.06 eV to 1.26 eV, ε₁ is negative for one polarisation and positive for another, and that is the widest of several such stretches. But to count as hyperbolic it has to be larger in size than ε₂ in both, and no such range is 0.05 eV wide. Within that stretch it comes nearest at 1.21 eV, where ε is 1.5 + 27i across c and −1.5 + 27i along c."]}, "run_times": {"this_property": ["r²SCAN single point with independent-particle optics (12 atoms, 324 k-points, 162-point k-mesh for the optics, 203 bands, k·p interpolation between the k-points): 2.5 min on 4 vCPUs (Intel Xeon)."]}}